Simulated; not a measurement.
{"formula": "La3SnGe", "space_group": "Fmmm", "property": "relaxed structure and formation energy", "method": {"name": "r²SCAN", "program": "dft", "known_error": "On alloys and other crystals with few anions or none in our tests, it missed measured formation enthalpies by 0.05 eV per atom and volumes by 1.5% on average. Its competing phases and elements may have used any of our builds. Put on one zero, their energies agreed within 0.13 meV per atom in nine of ten, but about one magnetic run in fifty ended in another state."}, "notes": ["A learned potential took the relaxation's first steps, and DFT finished it. No distortion of lower symmetry was looked for, except any that an order of spins or orbitals brings, so the crystal may be unstable against one.", "The values with spin–orbit coupling rest on a further run, with no atom moved and the spins started along c. All the others leave it out.", "The hull is built from a list of measured and predicted phases of these elements, in the same method. Most of those were relaxed by a learned potential and then loosely by DFT, which in a few left the potential's cell as it was.", "The states at the Fermi level are averaged over about 0.1 eV.", "A label such as La1 counts that element's sites, in the structure's order.", "The formation energy is relative to double hcp La, grey Sn and diamond Ge.", "Our list of phases has no other structure of this formula, so none was compared.", "r²SCAN puts grey tin, the reference for Sn, about 0.1 eV per atom too far below white tin, the metal (against the real difference in Mehl et al., arXiv:2010.07168). So a metal's formation energy can be about 0.1 eV too high for each Sn atom, as our fit to measured intermetallics also finds, with a wide scatter. That changes its energy above the hull only where elemental Sn is a competing phase."], "caution": "Some of these results are doubtful; see the notes after them.", "structure": {"cell": {"a": 7.55, "b": 9.754, "c": 16.432}, "sites": [["La", "8i", 0, 0, 0.1944], ["La", "16m", 0, 0.1935, 0.398], ["Sn", "8g", 0.1947, 0, 0], ["Ge", "8f", 0.25, 0.25, 0.25]], "relaxed_in": "r²SCAN", "before_relaxation": {"source": "a calculated one from the Alexandria database", "space_group": "Fmmm", "cell": {"a": 7.447, "b": 9.772, "c": 16.571}, "sites": [["La", "8i", 0, 0, 0.1922], ["La", "16m", 0, 0.1949, 0.3985], ["Sn", "8g", 0.197, 0, 0], ["Ge", "8f", 0.25, 0.25, 0.25]]}}, "values": {"formation_energy_eV_per_atom": -0.802, "energy_above_hull_meV_per_atom": 105, "cohesive_energy_eV_per_atom": 4.59, "band_gap_eV": 0.0, "states_at_fermi_level_per_eV_per_atom": 0.24, "unenhanced_sommerfeld_coefficient_mJ_per_K2_per_mol_of_atoms": 0.58, "density_g_per_cm3": 6.68, "volume_Å3_per_atom": 30.25, "magnetic_order": "antiferromagnetic", "kind_of_order_is_decided_in_this_method": true, "net_moment_μB_per_formula_unit": 0.0, "formation_energy_with_spin_orbit_eV_per_atom": -0.803, "band_gap_with_spin_orbit_eV": 0.0, "states_at_fermi_level_with_spin_orbit_per_eV_per_atom": 0.25, "dimensions_of_bonding": 3, "is_polar": false, "nearest_neighbours_Å": {"Sn–Sn": 2.94, "La–Ge": 3.13}, "neighbours": {"La1": "4 Ge at 3.22 Å, 4 La (2 at 3.35 and 2 at 3.84 Å) and 2 Sn at 3.52 Å", "La2": "2 Ge at 3.13 Å, 6 La (2 at 3.35 and 4 at 3.77 to 3.93 Å) and 4 Sn (2 at 3.42 and 2 at 3.73 Å)", "Sn": "1 Sn at 2.94 Å and 10 La (4 at 3.42, 2 at 3.52 and 4 at 3.73 Å)", "Ge": "8 La (4 at 3.13 and 4 at 3.22 Å)"}, "shortest_distances_of_other_pairs_Å": {"Ge–Ge": 3.77}, "lowest_mixture_of_other_formulas": [{"formula": "La5Sn2Ge", "space_group": "Pnma", "share_of_atoms": 0.533, "formation_energy_eV_per_atom": -0.862, "structure_is_by_analogy": true}, {"formula": "La4Ge3", "space_group": "I-43d", "share_of_atoms": 0.311, "formation_energy_eV_per_atom": -0.974, "structure_is_by_analogy": true}, {"formula": "La4Sn3", "space_group": "I-43d", "share_of_atoms": 0.156, "formation_energy_eV_per_atom": -0.931, "structure_is_by_analogy": true}], "energy_above_that_mixture_meV_per_atom": 105}, "notes_on_the_results": {"notes": ["Only some starts reach its moments, and DFT often gives such a metal moments that the real one lacks, so this one's may not be real.", "It has no gap, as the valence and conduction bands overlap, by at least 0.28 eV.", "With spin–orbit coupling it has no gap, as the valence and conduction bands overlap by at least 0.27 eV. Without it there is none, as they overlap by at least 0.28 eV. The two overlaps come from different k-points, so a change in them needn't all be the coupling's."]}, "run_times": {"relaxation_and_ground_state": ["The learned potential PET-MAD, first guess at the structure, which DFT may not use (10 atoms): 11 s on 4 vCPUs (AMD EPYC).", "r²SCAN single point, 9 runs (10 atoms): from 9 s (32 k-points, spin-polarised) to 48 s (135 k-points, spin-polarised, light settings) on 4 vCPUs, summing to 4.1 min.", "r²SCAN single point, 5 runs (spin-polarised): from 15 s (10 atoms, 135 k-points, light settings) to 49 s (10 atoms, 297 k-points) on 16 vCPUs (Intel Xeon), summing to 2.5 min.", "r²SCAN relaxation, 2 runs (10 atoms, 147 k-points, 5 steps): 11 s and 20 s (spin-polarised) on 16 vCPUs (Intel Xeon).", "r²SCAN single point with band energies, 3 runs (10 atoms, 297 k-points, spin-polarised): from 57 s (bands at 45 k-points) to 92 s (bands at 137 k-points) on 16 vCPUs (Intel Xeon), summing to 3.6 min.", "r²SCAN single point with density of states (10 atoms, 63 k-points, 504-point k-mesh for the density of states, spin-polarised): 27 s on 16 vCPUs (Intel Xeon).", "r²SCAN+SOC single point with density of states (10 atoms, 63 k-points, 504-point k-mesh for the density of states): 1.8 min on 16 vCPUs (Intel Xeon).", "r²SCAN+SOC single point with band energies (10 atoms, 63 k-points, bands at 11 k-points): 23 s on 16 vCPUs (AMD EPYC).", "Together these used 2.8 vCPU-hours."]}}